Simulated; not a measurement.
{"material": "A free film of antipolar orthorhombic (Pbca) Hf0.5Zr0.5O2 with (001) faces, 6 layers of cations thick, at its crystal's own lattice, with 2 × (O replaced by 2 F) on each face of the cell", "series": ["A free film of antipolar orthorhombic (Pbca) Hf0.5Zr0.5O2 with (001) faces, 6 layers of cations thick, at its crystal's own lattice, with both faces ended alike. What changes is the ending.", "A free film of a compound in the phase antipolar orthorhombic (Pbca) with (001) faces, 6 layers of cations thick, at its crystal's own lattice, with 2 × (O replaced by 2 F) on each face of the cell. What changes is the compound."], "method": "Plane-wave PAW DFT in VASP 6.6.1, with static nuclei and a 600 eV cutoff, on a neutral periodic film of Zr12Hf12O44F8 with 14 Å of vacuum and a dipole correction. It was cut from the crystal's r²SCAN+rVV10 structure (indexed on a cell of 10.024, 5.238 and 5.063 Å at 90.0°, 90.0° and 90.0°), with a face of 5.238 × 10.024 Å at 90.0°. Hf and Zr fill alternate planes, which cross the film. Energies are on a 2×1 k-mesh that is shifted off Γ. Levels are on a 2×2 one with Γ, which can miss a band's edge, and so are HSE06's energies, as differences from r²SCAN+rVV10's. One-shot HSE06 is HSE06's energy and levels on r²SCAN+rVV10's orbitals, without self-consistency. There is no vibrational energy, substrate or electrode. The learned potential PET-MAD, with an electrostatic term of ours, relaxed 1704 arrangements of a face on 5 cuts of the crystal, with the inside held, and then 117 whole films. It also relaxed 2 starts made from the forms that like films take at another thickness or strain, in a smaller cell or in a like compound, or from its own with Hf and Zr exchanged. With steps from PET-MAD, r²SCAN+rVV10 relaxed 3 structures, and this is the lowest that keeps the phase. The others ended +0.01 and +0.11 eV from it. No larger cell was searched, and no other phase unless this film or a like one fell into it. Every atom was free, with no symmetry. The other functionals' values are single points on that structure and on its crystal's. By our own marks, a film keeps its phase if at most a twentieth of its middle layers' bonds break, as few are new, and as vectors they lie within 0.35 Å of the crystal's on average. A bond that moves by over 1.2 Å counts as broken.", "known_errors": ["We have no measured energy for this sort of ending.", "The crystals' ionisation energies in HSE06, one-shot or self-consistent, against 9 from photoemission on oxides and GaN: 7% off on average (our mark is 10%), and 3 are too large in size; the changes between them are 71% off (mark 50%), and 24 of 27 go the right way. This missed our marks.", "A search with twice the effort, from another seed, found a lower form, by over 0.02 J/m², in 3 of 34 films with an ending or moved ions that keep their phase. The largest gain was 0.09 J/m², or 8% of their mean surface energy.", "The records give the forms so found, but a film with no such start may have missed as much.", "In PBEsol, Quantum ESPRESSO's energies for each area differ from VASP's by 1.1% on average, in 82 of our bare films.", "On average over the 306 of our bare Hf0.5Zr0.5O2 films that had both, one-shot HSE06 differs from self-consistent HSE06 by 0.2% in the energy for each area, +0.05 eV (+0.6%) in the ionisation energy and +0.13 eV (+2.4%) in the gap."], "doubts": ["Some of these results are doubtful; see the notes after them."], "thickness_at_the_crystal's_density_nm": 1.52, "r²SCAN+rVV10_phase": "Of the 84 bonds that its middle has as cut, it has broken 0, and it has made 0 new. As vectors they lie 0.03 Å from the crystal's. The coordination there is 6.8. So it keeps its phase.", "energies": {"about": "The film's energy over that of its crystal and the gases, for the area of its two faces, so it's their mean. The cell takes up 8 HF and gives off 4 H2O, as free molecules at 0 K.", "surface_energy_J_per_m2": {"r²SCAN+rVV10": 0.157, "r²SCAN": -0.046, "PBEsol": 0.011, "LDA": 0.106, "one-shot HSE06": -0.077}, "the_compound's_usual_phase": "monoclinic (P2₁/c)", "the_film's_energy_over_that_phase's_crystal_and_the_gases_meV_per_cation": {"r²SCAN+rVV10": 64.8, "r²SCAN": 28.8, "PBEsol": 44.3, "LDA": 56.1, "one-shot HSE06": 34.1}, "its_own_crystal's_part_of_that_meV_per_cation": {"r²SCAN+rVV10": 22.0, "r²SCAN": 41.3, "PBEsol": 41.1, "LDA": 27.2, "one-shot HSE06": 55.1}, "coverage": "3.81 × (O replaced by 2 F) per nm²", "energy_of_the_change_from_the_bare_film_eV": {"for": "each (O replaced by 2 F)", "r²SCAN+rVV10": -3.157, "r²SCAN": -3.04, "PBEsol": -2.705, "LDA": -2.952, "one-shot HSE06": -2.84, "methods_agree_on_the_sign": "yes"}}, "r²SCAN+rVV10_stress": {"about": "The film's stress beyond its crystal's, as the mean of its two faces. It's positive where a face would shrink, and x is along the cell's first axis.", "surface_stress_N_per_m": {"xx": -0.22, "yy": 0.75, "xy": 0.01}}, "levels_eV": {"the_top's_vacuum_over_the_bottom's": {"r²SCAN+rVV10": 0.01, "r²SCAN": 0.01, "PBEsol": 0.01, "LDA": 0.01}, "about_the_edges": "Against the vacuum beside each face. The film's own edges are its last filled and first empty levels, wherever in the film they lie. The crystal's edges are those of the bulk, placed by the mean potential at the middle layers' cations, so they leave out surface states and confinement.", "the_film's_own_edges": {"r²SCAN+rVV10": {"top": {"ionisation_energy": 8.5, "electron_affinity": 3.81}, "bottom": {"ionisation_energy": 8.5, "electron_affinity": 3.8}, "gap": 4.69}, "one-shot HSE06": {"top": {"ionisation_energy": 9.27, "electron_affinity": 3.33}, "bottom": {"ionisation_energy": 9.27, "electron_affinity": 3.32}, "gap": 5.94}}, "the_crystal's_edges": {"r²SCAN+rVV10": {"top": {"ionisation_energy": 8.49, "electron_affinity": 3.93}, "bottom": {"ionisation_energy": 8.48, "electron_affinity": 3.93}, "gap": 4.55}, "one-shot HSE06": {"top": {"ionisation_energy": 9.24, "electron_affinity": 3.46}, "bottom": {"ionisation_energy": 9.23, "electron_affinity": 3.45}, "gap": 5.78}}, "change_in_the_crystal's_ionisation_energy_from_the_bare_film_as_the_faces'_mean": {"r²SCAN+rVV10": 0.71, "one-shot HSE06": 0.71, "methods_agree_on_the_sign": "yes"}}, "r²SCAN+rVV10_structure": {"about": "Coordinations are Hoppe's effective ones, with their weighted bond lengths. An anion's charge is Bader's, with its hydrogens'. A face's anions are those down to 1.2 Å under its outer layer of cations.", "space_group_within_0.05_A": "P2_1", "its_cut_leaves_two_like_faces": true, "the_crystal": {"coordination": 6.9, "bond_A": 2.141, "bader_charge_e": 2.67, "anions": ["8 O on 3 cations at 2.11 Å, -1.33 e", "8 O on 4 cations at 2.18 Å, -1.34 e"]}, "layers_of_cations_from_the_top": {"coordination": [5.5, 6.8, 6.8, 6.8, 6.8, 5.5], "bond_A": [2.063, 2.142, 2.141, 2.141, 2.142, 2.063], "bader_charge_e": [2.68, 2.67, 2.67, 2.67, 2.67, 2.68]}, "spacings_between_them_A": [2.464, 2.527, 2.523, 2.527, 2.465], "their_changes_from_the_crystal's_percent": [-2.7, -0.2, -0.3, -0.2, -2.6], "each_face's_anions_and_any_foreign_ones_inside": {"top": ["2 F on 1 cation at 1.92 Å, -0.70 e", "2 F on 2 cations at 2.15 Å, -0.75 e", "2 O on 2 cations at 1.98 Å, -1.26 e", "2 O on 3 cations at 2.10 Å, -1.31 e", "2 O on 4 cations at 2.20 Å, -1.35 e"], "bottom": ["2 F on 1 cation at 1.92 Å, -0.70 e", "2 F on 2 cations at 2.15 Å, -0.75 e", "2 O on 2 cations at 1.98 Å, -1.26 e", "2 O on 3 cations at 2.10 Å, -1.31 e", "2 O on 4 cations at 2.20 Å, -1.35 e"]}, "cell_A": [[5.238, 0.0, 0.0], [0.0, 10.024, 0.0], [0.0, 0.0, 29.9]], "fractional_positions": {"F": "0.1353 0.3882 0.7665; 0.6599 0.1005 0.7630; 0.6553 0.5049 0.7499; 0.1765 0.0008 0.7497; 0.3227 0.5004 0.2503; 0.8450 0.0047 0.2502; 0.8380 0.5979 0.2374; 0.3654 0.8883 0.2335", "O": "0.1251 0.6939 0.7236; 0.6214 0.8086 0.7210; 0.6219 0.2861 0.6909; 0.1263 0.2137 0.6896; 0.2428 0.4779 0.6725; 0.7440 0.0257 0.6712; 0.7632 0.5269 0.6688; 0.2615 0.9747 0.6681; 0.8926 0.7943 0.6421; 0.3887 0.7035 0.6421; 0.8747 0.2906 0.6075; 0.3731 0.2076 0.6063; 0.2587 0.4762 0.5853; 0.7379 0.5235 0.5850; 0.7595 0.0246 0.5847; 0.2390 0.9775 0.5844; 0.1220 0.7051 0.5613; 0.6203 0.7923 0.5605; 0.6201 0.2903 0.5232; 0.1229 0.2072 0.5220; 0.2392 0.4771 0.5004; 0.7605 0.5236 0.5003; 0.7394 0.0236 0.4998; 0.2607 0.9771 0.4997; 0.3770 0.7072 0.4780; 0.8797 0.7902 0.4769; 0.8795 0.2922 0.4396; 0.3780 0.2050 0.4388; 0.2609 0.4774 0.4157; 0.7403 0.5245 0.4154; 0.7621 0.0234 0.4151; 0.2412 0.9761 0.4147; 0.1268 0.7075 0.3938; 0.6252 0.7905 0.3926; 0.1112 0.2034 0.3580; 0.6073 0.2941 0.3580; 0.2384 0.4745 0.3320; 0.7368 0.0267 0.3313; 0.7560 0.5254 0.3290; 0.2571 0.9777 0.3276; 0.3737 0.7135 0.3105; 0.8781 0.7858 0.3092; 0.8785 0.3084 0.2791; 0.3750 0.1938 0.2766", "Zr": "0.9518 0.3848 0.7111; 0.9758 0.8677 0.7088; 0.5307 0.3827 0.6279; 0.5396 0.8851 0.6259; 0.9631 0.3827 0.5429; 0.9669 0.8823 0.5416; 0.5329 0.3823 0.4585; 0.5368 0.8827 0.4572; 0.9603 0.3849 0.3743; 0.9693 0.8825 0.3721; 0.5245 0.3677 0.2913; 0.5481 0.8846 0.2890", "Hf": "0.4544 0.1118 0.7099; 0.4738 0.6323 0.7071; 0.0326 0.1147 0.6277; 0.0373 0.6122 0.6256; 0.4629 0.1135 0.5428; 0.4655 0.6142 0.5417; 0.0345 0.1141 0.4584; 0.0369 0.6135 0.4573; 0.4627 0.1121 0.3745; 0.4673 0.6145 0.3724; 0.0262 0.1321 0.2930; 0.0453 0.6113 0.2903"}}, "notes_on_the_results": {"doubts": ["The bare film that its change counts from lies on another cut of the crystal, so that change includes rearranging the film from one cut to the other.", "The bare film that its change counts from is only metastable, 0.16 J/m² over one that has left the phase, in r²SCAN+rVV10."]}, "run_times": ["a crystal's r²SCAN+rVV10 relaxation in VASP, with steps from PET-MAD, 2 runs (12 to 24 atoms): 255 to 538 s each on 16 vCPUs (AMD EPYC).", "a search of the faces with the learned potential PET-MAD, 14 runs (72 to 76 atoms): 179 to 1,248 s each on 16 vCPUs (AMD EPYC, Intel Xeon).", "a film's r²SCAN+rVV10 relaxation in VASP, with steps from PET-MAD, 9 runs (72 to 76 atoms): 866 to 1,461 s each on 16 vCPUs (AMD EPYC, Intel Xeon).", "relaxations with the learned potential PET-MAD, 7 runs (72 to 76 atoms): 31 to 101 s each on 8 vCPUs (AMD EPYC, Intel Xeon).", "a film's single points in VASP, in r²SCAN+rVV10, r²SCAN, PBEsol and the LDA, with Bader's charges by critic2, 2 runs (72 to 76 atoms): 1,816 to 2,354 s each on 16 vCPUs (AMD EPYC).", "a film's one-shot HSE06 single point in VASP, after one in r²SCAN+rVV10, 2 runs (72 to 76 atoms): 1,323 to 1,862 s each on 32 vCPUs (AMD EPYC).", "a crystal's single points in VASP, in r²SCAN+rVV10, r²SCAN, PBEsol and the LDA, with Bader's charges by critic2 (24 atoms): 455 s on 8 vCPUs (AMD EPYC).", "a crystal's one-shot HSE06 single point in VASP, after one in r²SCAN+rVV10, 2 runs (24 atoms): 251 to 337 s each on 16 vCPUs (AMD EPYC).", "a crystal's single points in VASP, in r²SCAN+rVV10, r²SCAN, PBEsol and the LDA, with Bader's charges by critic2, 2 runs (12 to 24 atoms): 322 to 362 s each on 16 vCPUs (AMD EPYC).", "a crystal's one-shot HSE06 single point in VASP, after one in r²SCAN+rVV10 (12 atoms): 210 s on 8 vCPUs (AMD EPYC).", "a molecule's r²SCAN+rVV10 relaxation in VASP, and its single points in the other functionals, 2 runs (2 to 3 atoms): 457 to 496 s each on 16 vCPUs (AMD EPYC)."]}